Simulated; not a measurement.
{"formula": "La4BiSb2Se", "space_group": "P2/m", "property": "electric field gradients and quadrupole couplings", "method": {"name": "r²SCAN+rVV10", "program": "dft", "known_error": "In our tests on 74 crystals, 83 quadrupole couplings of various elements lay typically 10% from the measured ones, and within 25% four times in five, though small ones can be far off."}, "notes": ["The gradients are for atoms at rest. Vzz is the tensor's principal value of largest size. A coupling is the size of eQVzz/h, for the isotope's tabulated quadrupole moment Q (Stone, IAEA, INDC(NDS)-0833, 2021, and for Bi arXiv:2503.19488). A site's number counts its element's sites in the structure's order. The gradients are calculated with harder PAW data than usual, which can change the gradients at elements other than Bi by about a tenth.", "Spin–orbit coupling is left out, which can move the gradients at and beside Bi and Sb. In our tests it moved some heavy elements' by next to nothing, and Bi's in Bi₂Se₃ by over half."], "values": {"sites": {"La1": {"Vzz_1e21_V_per_m2": -4.49, "asymmetry": 0.19, "isotope": "139La", "quadrupole_coupling_size_MHz": 22.4, "highest_NQR_line_MHz": 4.78}, "La2": {"Vzz_1e21_V_per_m2": 4.19, "asymmetry": 0.03, "isotope": "139La", "quadrupole_coupling_size_MHz": 20.9, "highest_NQR_line_MHz": 4.47}, "Bi": {"Vzz_1e21_V_per_m2": 3.24, "asymmetry": 0.45, "Vzz_axis": "at 41° to its shortest bond (to La)", "isotope": "209Bi", "quadrupole_coupling_size_MHz": 33.1, "highest_NQR_line_MHz": 5.42}, "Sb1": {"Vzz_1e21_V_per_m2": 1.07, "asymmetry": 0.08, "isotope": "121Sb", "quadrupole_coupling_size_MHz": 14.1, "highest_NQR_line_MHz": 4.22}, "Sb2": {"Vzz_1e21_V_per_m2": 1.56, "asymmetry": 0.7, "isotope": "121Sb", "quadrupole_coupling_size_MHz": 20.5, "highest_NQR_line_MHz": 5.71}, "Se": {"Vzz_1e21_V_per_m2": 1.59, "asymmetry": 0.34}}}, "structure": {"cell": {"a": 7.896, "b": 4.566, "c": 7.893, "beta": 109.47}, "sites": [["La", "2m", 0.2479, 0, 0.7449], ["La", "2n", 0.2507, 0.5, 0.2556], ["Bi", "1a", 0, 0, 0], ["Sb", "1e", 0.5, 0.5, 0], ["Sb", "1g", 0.5, 0, 0.5], ["Se", "1f", 0, 0.5, 0.5]], "relaxed_in": "r²SCAN+rVV10", "starting_structure": "a calculated one from the Alexandria database"}, "ground_state": {"method": "r²SCAN+rVV10", "program": "dft", "energy_above_hull_meV_per_atom": 10, "magnetic_order": "none"}, "notes_on_the_results": {"notes": ["By Löwdin's projections, Bi's p orbital along the axis of Vzz holds 1.28 electrons, and the two across it 1.28 each on average. These counts move charge from anions to cations, so they compare only between sites with like neighbours, and to about 0.03 electron. In our tests an imbalance of under 0.2 electron followed the gradient poorly.", "At La1, La2, Sb1, Sb2 and Se, a coarser mesh of k-points may change the gradient by up to a quarter, or by 0.04 × 10²¹ V/m² where it is small."]}, "run_times": {"this_property": ["r²SCAN+rVV10 single point with electric field gradients, 2 runs (8 atoms, 800 eV cutoff): 73 s (686 k-points) and 2.8 min (1,458 k-points) on 16 vCPUs (AMD EPYC).", "r²SCAN+rVV10 single point (8 atoms, 336 k-points): 22 s on 16 vCPUs (AMD EPYC).", "Together these used 70 vCPU-minutes."]}}